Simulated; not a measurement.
{"formula": "KTl4F5", "space_group": "I4/m", "property": "electric field gradients and quadrupole couplings", "method": {"name": "r²SCAN", "program": "dft", "known_error": "In our tests on 74 crystals, 83 quadrupole couplings of various elements lay typically 10% from the measured ones, and within 25% four times in five, though small ones can be far off."}, "notes": ["The gradients are for atoms at rest. Vzz is the tensor's principal value of largest size. A coupling is the size of eQVzz/h, for the isotope's tabulated quadrupole moment Q (Stone, IAEA, INDC(NDS)-0833, 2021). A site's number counts its element's sites in the structure's order.", "Spin–orbit coupling is left out, which can move the gradients at and beside Tl. In our tests it moved some heavy elements' by next to nothing, and Bi's in Bi₂Se₃ by over half.", "We haven't compared a gradient at Tl with measurement, so the known error doesn't cover it.", "The remaining notes are on the crystal's structure and ground state.", "Without spin–orbit coupling, the gap in r²SCAN of a halide of Tl or Pb is typically about 10% too narrow.", "With spin–orbit coupling a gap in r²SCAN is usually too narrow, so it needn't be nearer the real one than the gap without."], "caution": "Some of these results are doubtful; see the notes after them.", "structure": {"cell": {"a": 9.09, "c": 5.169}, "sites": [["K", "2a", 0, 0, 0], ["Tl", "8h", 0.2038, 0.4114, 0], ["F", "2b", 0, 0, 0.5], ["F", "8h", 0.1456, 0.7548, 0]], "relaxed_in": "r²SCAN", "starting_structure": "a calculated one from the Alexandria database"}, "values": {"sites": {"K": {"Vzz_1e21_V_per_m2": 0.079, "asymmetry": 0.0, "Vzz_axis": "along c (towards a neighbouring F)", "isotope": "39K", "quadrupole_coupling_size_MHz": 0.115, "highest_NQR_line_MHz": 0.058}, "Tl": {"Vzz_1e21_V_per_m2": 14.3, "asymmetry": 0.9}, "F1": {"Vzz_1e21_V_per_m2": -3.92, "asymmetry": 0.0}, "F2": {"Vzz_1e21_V_per_m2": -2.65, "asymmetry": 0.21}}}, "ground_state": {"method": "r²SCAN", "program": "dft", "energy_above_hull_meV_per_atom": 37, "magnetic_order": "none"}, "notes_on_the_results": {"notes": ["Where the asymmetry is near 1, Vzz's sign and axis say little."]}, "run_times": {"this_property": ["r²SCAN single point with electric field gradients (10 atoms, 160 k-points): 11 s on 4 vCPUs (Intel Xeon)."]}}